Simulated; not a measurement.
{"formula": "Ba12Cl5F19", "space_group": "P-62m", "property": "spin–orbit splittings at the band edges", "method": {"name": "r²SCAN with spin–orbit coupling", "program": "dft", "known_error": "In our tests on 11 semiconductors with no atom heavier than tellurium, r²SCAN's split-off energies were typically 5% under the measured ones (in Carrier and Wei, arXiv:cond-mat/0403409), while its gaps are usually too narrow, and its spin splittings have had only one test against measurement (Sakano et al., arXiv:1205.3005)."}, "notes": ["The bands, and so the gap, were made self-consistent with spin–orbit coupling, with no atom moved.", "The remaining notes are on the crystal's structure and ground state.", "The gap of a halide in r²SCAN is typically 25 to 35% too narrow, by our tests."], "caution": "Some of these results are doubtful; see the notes after them.", "structure": {"cell": {"a": 14.08, "c": 4.266}, "sites": [["Ba", "3f", 0.178, 0, 0], ["Ba", "3f", 0.6267, 0, 0], ["Ba", "6k", 0.1662, 0.4755, 0.5], ["Cl", "2c", "1/3", "2/3", 0], ["Cl", "3g", 0.8113, 0, 0.5], ["F", "1a", 0, 0, 0], ["F", "3f", 0.4386, 0, 0], ["F", "3g", 0.2797, 0, 0.5], ["F", "6j", 0.1823, 0.3759, 0], ["F", "6k", 0.1256, 0.6382, 0.5]], "relaxed_in": "r²SCAN", "starting_structure": "a calculated one from the Materials Project"}, "values": {"r²SCAN_gap_without_the_coupling_eV": 6.56, "r²SCAN_gap_with_the_coupling_eV": 6.51, "valence_top_at": "Γ", "conduction_bottom_at": "Γ", "valence_spin_splitting_meV": 0, "valence_spin_splitting_coefficient_α_eV_Å": "under 0.05", "conduction_spin_splitting_meV": 0, "conduction_spin_splitting_coefficient_α_eV_Å": "under 0.05"}, "ground_state": {"method": "r²SCAN", "program": "dft", "energy_above_hull_meV_per_atom": 5, "magnetic_order": "none"}, "notes_on_the_results": {"notes": ["Without the coupling, the valence edge at Γ has three levels within 12 meV. With it, the second pair of levels there lies 15 meV lower than the first, and the third 107 meV lower. The closest fit to one threefold level has a split-off energy of 99 meV. That doesn't count as a value, since without the coupling another level lies only 62 meV beyond them, and may be among those pairs.", "Without the coupling, the conduction edge isn't a threefold level that lies clear of the other bands, so it gets no split-off energy.", "Spins at the valence edge: the band's two branches lie within 1 meV of each other. Near Γ they have no splitting that is linear in k, or one with a coefficient under 0.05 eV Å.", "Spins at the conduction edge: the band's two branches lie within 1 meV of each other. Near Γ they have no splitting that is linear in k, or one with a coefficient under 0.05 eV Å."]}, "run_times": {"this_property": ["r²SCAN+SOC single point with band energies (36 atoms, 24 k-points, with a search for the band edges over many further k-points): 3.2 min on 16 vCPUs (AMD EPYC)."]}}